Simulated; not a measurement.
{"formula": "Zn2Ni3O8", "space_group": "C2/m", "property": "Seebeck coefficient against doping and temperature", "of": {"carriers": "electrons"}, "method": {"name": "Boltzmann equation at a constant relaxation time, on r²SCAN+U's bands with spin–orbit coupling", "program": "The DFT code and BoltzTraP2 26.3.1", "known_error": "In our only tests with gaps over 1 eV in r²SCAN, on three oxides and TiCoSb, whose gaps reach 2.2 eV, it fell short of all 14 measured coefficients, typically by a third."}, "notes": ["BoltzTraP2 interpolated the bands from 355 k-points that symmetry leaves distinct, and misses further points near the edges by about 1 meV.", "Each mass is that of one parabolic band with as many electrons and the same conductivity or Seebeck coefficient. Those are of the electrons alone, and count the undoped crystal's own among them.", "The values without an axis are for grains of all orientations side by side. In so low a symmetry the axes are the conductivity's principal ones, which are found anew at each doping and temperature.", "While one sign of carrier conducts, the coefficient depends on how the relaxation time changes with energy, and not on its length. The second set of values has scattering in proportion to the density of states, which in doped crystals missed measurements by more, nearly always falling short, and sometimes had the wrong sign.", "Doping only moves the Fermi level in the static crystal's bands, which is crude at 10²¹ per cm³. Phonon drag and polarons are left out, and whether the crystal can be so doped or so heated isn't calculated.", "The remaining notes are on the crystal's structure and ground state.", "In a compound of low-spin Fe, Co or Ni without moments, the gap in r²SCAN+U can be too wide as well as too narrow."], "caution": "Some of these results are doubtful; see the notes after them.", "structure": {"cell": {"a": 9.675, "b": 5.577, "c": 4.802, "beta": 103.52}, "sites": [["Zn", "4i", 0.2908, 0, 0.8847], ["Ni", "2a", 0, 0, 0], ["Ni", "4h", 0, 0.2516, 0.5], ["O", "4i", 0.1011, 0, 0.3791], ["O", "4i", 0.392, 0, 0.5816], ["O", "8j", 0.1132, 0.2262, 0.8712]], "relaxed_in": "r²SCAN+U (U = 2.4 eV on Ni)", "starting_structure": "a calculated one from the Alexandria database"}, "values": {"net_doping_per_cm3": [1e+18, 1e+19, 1e+20, 1e+21], "seebeck_coefficient_microvolt_per_K": {"300 K": [-666, -469, -282, -132], "600 K": [-782, -584, -388, -201], "900 K": [-354, -605, -436, -242]}, "seebeck_coefficient_with_scattering_by_density_of_states_microvolt_per_K": {"300 K": [-558, -361, -174, -50], "600 K": [-682, -485, -290, -118], "900 K": [-290, -527, -358, -172]}, "seebeck_coefficient_by_axis_microvolt_per_K": {"best conducting": {"300 K": [-673, -476, -288, -138], "600 K": [-789, -591, -394, -206], "900 K": [-588, -625, -438, -243]}, "second": {"300 K": [-668, -471, -283, -126], "600 K": [-773, -576, -380, -191], "900 K": [-47, -564, -431, -238]}, "third": {"300 K": [-653, -456, -268, -126], "600 K": [-778, -581, -384, -202], "900 K": [-476, -613, -438, -245]}}, "conductivity_over_relaxation_time_1e18_per_ohm_m_s": {"300 K": [0.017, 0.17, 1.6, 15], "600 K": [0.013, 0.13, 1.2, 11], "900 K": [0.03, 0.1, 0.95, 8.9]}, "conductivity_over_relaxation_time_by_axis_1e18_per_ohm_m_s": {"best conducting": {"300 K": [0.022, 0.22, 2.2, 21], "600 K": [0.018, 0.18, 1.8, 16], "900 K": [0.035, 0.14, 1.4, 13]}, "second": {"300 K": [0.015, 0.15, 1.5, 13], "600 K": [0.011, 0.11, 1.1, 9.8], "900 K": [0.035, 0.087, 0.8, 7.4]}, "third": {"300 K": [0.013, 0.13, 1.2, 9.9], "600 K": [0.0088, 0.088, 0.86, 7.7], "900 K": [0.019, 0.069, 0.66, 6.2]}}, "undoped_seebeck_coefficient_microvolt_per_K": {"600 K": -264, "900 K": -186}, "undoped_seebeck_coefficient_with_scattering_by_density_of_states_microvolt_per_K": {"600 K": -321, "900 K": -132}, "undoped_seebeck_coefficient_by_axis_microvolt_per_K": {"best conducting": {"600 K": 192, "900 K": 146}, "second": {"600 K": -640, "900 K": -472}, "third": {"600 K": -591, "900 K": -393}}, "undoped_conductivity_over_relaxation_time_1e18_per_ohm_m_s": {"600 K": 0.00054, "900 K": 0.027}, "undoped_conductivity_over_relaxation_time_by_axis_1e18_per_ohm_m_s": {"best conducting": {"600 K": 0.00071, "900 K": 0.035}, "second": {"600 K": 0.00058, "900 K": 0.029}, "third": {"600 K": 0.00033, "900 K": 0.016}}, "undoped_carriers_of_each_sign_per_cm3": {"600 K": 2.6e+16, "900 K": 1.7e+18}, "fermi_level_above_the_conduction_band_bottom_eV": {"300 K": [-0.12, -0.06, 0.0, 0.09], "600 K": [-0.33, -0.21, -0.09, 0.04], "900 K": [-0.5, -0.38, -0.21, -0.02]}, "conductivity_mass_in_electron_masses": {"300 K": [1.7, 1.7, 1.7, 1.9], "600 K": [2.2, 2.3, 2.3, 2.5], "900 K": [3.0, 3.0, 3.0, 3.2]}, "seebeck_mass_in_electron_masses": {"300 K": [3.8, 3.8, 4.1, 5.1], "600 K": [4.7, 4.7, 4.7, 4.8], "900 K": [4.6, 4.6, 4.6, 4.6]}, "highest_power_factor_over_relaxation_time_1e10_W_per_m_K2_s": {"300 K": 25, "600 K": 46, "900 K": 52}, "doping_at_that_power_factor_per_cm3": {"300 K": 1e+21, "600 K": 1e+21, "900 K": 1e+21}, "seebeck_coefficient_at_that_power_factor_microvolt_per_K": {"300 K": -132, "600 K": -201, "900 K": -242}, "gap_of_these_bands_eV": 1.06}, "ground_state": {"method": "r²SCAN+U", "program": "dft", "energy_above_hull_meV_per_atom": 81, "magnetic_order": "none"}, "notes_on_the_results": {"notes": ["The undoped crystal's own electrons and holes change the coefficient by 10 μV/K or more up to 10¹⁹ per cm³ at 900 K, and the second set's often at heavier doping and lower temperature too. Those values hang on the gap, and on giving electrons and holes the same relaxation time. HSE06 gives these bands a gap of 2.32 eV.", "The bands have a gap of 1.06 eV, against a gap of 1.06 eV without spin–orbit coupling.", "Within 0.3 eV of their bottom, the conduction bands have minima at a point near k = (0.48, 0, −0.39) (2 valleys), at a point near k = (0.33, 0.45, 0.26) (4 valleys, 0.06 eV higher), at a point near k = (0, 0.43, 0.5) (2 valleys, 0.19 eV higher) and at a point near k = (0.27, 0.46, −0.25) (4 valleys, 0.30 eV higher). Here k is in the reciprocal axes of the conventional cell. Valleys with a barrier of under 15 meV between them count as one.", "The undoped values hang on the gap, and the coefficient above all on the assumption that electrons and holes have the same relaxation time. At 600 K they hold only for a perfect crystal, since a real one's defects can outnumber so few carriers. At 300 K the gap is too wide for the sums to give them.", "The highest power factor is sought among the dopings of 10¹⁷ to 10²¹ per cm³ that give the coefficient the carriers' own sign, and leave the Fermi level within 0.5 eV of the gap. At 300, 600 and 900 K it is still rising at one of those limits."]}, "run_times": {"this_property": ["r²SCAN+U+SOC single point with band energies, 3 runs (13 atoms, 64 k-points): from 22 s (bands at 94 k-points) to 27 s (bands at 147 k-points) on 16 vCPUs (AMD EPYC), summing to 75 s.", "BoltzTraP2, band interpolation and Boltzmann transport (13 atoms, 11 bands, 355 irreducible k-points): 8 s on 4 vCPUs (AMD EPYC).", "BoltzTraP2, band interpolation and search for valleys (13 atoms, 11 bands, 355 irreducible k-points): 4 s on 4 vCPUs (AMD EPYC).", "Together these used 21 vCPU-minutes."]}}